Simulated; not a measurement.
{"formula": "KPt4B4", "space_group": "I4/m", "property": "Bader charges", "method": {"name": "r²SCAN, with Bader's analysis of the density", "program": "our DFT code", "known_error": "In our tests on over 100 crystals, our DFT code's and VASP's mean charges of an element differed by 0.01 e in the median, and by about 0.3 e at most, in perchlorates, where our DFT code's match a calculation with all the electrons."}, "notes": ["A Bader charge is not an oxidation state: in a salt it's usually smaller, and in an alloy it also counts how the atoms share the space.", "Our own script averages the atoms' charges, and gives any maximum of the density on a bond between two like atoms of a non-metal or metalloid to those atoms.", "Electrons between the atoms, as in an electride, count as an atom's unless the density has a maximum there.", "The values leave out spin–orbit coupling."], "values": {"mean_charges_e": {"K": 0.76, "Pt": -0.66, "B": 0.47}, "mean_basin_volumes_Å3": {"K": 17.0, "Pt": 19.4, "B": 7.4}}, "structure": {"cell": {"a": 8.53, "c": 3.416}, "sites": [["K", "2a", 0, 0, 0], ["Pt", "8h", 0.1678, 0.42, 0], ["B", "8h", 0.2269, 0.6813, 0]], "relaxed_in": "r²SCAN", "starting_structure": "a calculated one from the Alexandria database"}, "ground_state": {"method": "r²SCAN", "program": "our DFT code", "energy_above_hull_meV_per_atom": 83, "magnetic_order": "none"}, "run_times": {"this_property": ["Our DFT code, r²SCAN single point with Bader charges (9 atoms, 640 k-points): 33 s on 4 vCPUs (Intel Xeon)."]}}